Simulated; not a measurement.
{"formula": "CsMgZn3P3", "space_group": "Pmm2", "property": "band gap", "method": {"name": "HSE06, without phonons or spin–orbit coupling, but for the values that name the coupling", "program": "dft", "known_error": "In our tests on 150 semiconductors to which it gave 1 to 4 eV, HSE06 missed the measured gap by 0.3 eV on average, and was up to about 1 eV too narrow in ionic ones."}, "structure": {"cell": {"a": 4.078, "b": 4.179, "c": 10.462}, "sites": [["Cs", "1a", 0, 0, 0], ["Mg", "1c", 0.5, 0, 0.3558], ["Zn", "1b", 0, 0.5, 0.3481], ["Zn", "1b", 0, 0.5, 0.6561], ["Zn", "1c", 0.5, 0, 0.656], ["P", "1a", 0, 0, 0.5075], ["P", "1d", 0.5, 0.5, 0.2278], ["P", "1d", 0.5, 0.5, 0.7748]], "relaxed_in": "r²SCAN", "starting_structure": "a calculated one from the Open Quantum Materials Database"}, "values": {"band_gap_eV": 1.32, "gap_type": "direct", "valence_top_at": "Γ", "conduction_bottom_at": "Γ", "least_direct_gap_eV": 1.32, "band_gap_with_spin_orbit_eV": 1.3}, "ground_state": {"method": "r²SCAN", "program": "dft", "energy_above_hull_meV_per_atom": 6, "band_gap_eV": 0.84, "magnetic_order": "none"}, "notes_on_the_results": {"notes": ["The gap with spin–orbit coupling is HSE06's, less the 0.02 eV that the coupling takes from the gap in r²SCAN on this structure."]}, "run_times": {"this_property": ["HSE06 single point with band energies (8 atoms, 96 k-points, bands at 1 k-point): 34 s on 16 vCPUs (Intel Xeon).", "r²SCAN+SOC single point with band energies (8 atoms, 80 k-points, with a search for the band edges over many further k-points): 33 s on 16 vCPUs (Intel Xeon).", "Together these used 18 vCPU-minutes.", "Of these, the runs added for a study of the band edges with spin–orbit coupling (methods run: r²SCAN+SOC) used 8.8 vCPU-minutes.", "A calculation may also rest on runs that weren't added for it."]}}